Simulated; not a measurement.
{"formula": "NaFe2Mo3O12", "space_group": "P-1", "property": "orbital make-up of the electronic states", "method": {"name": "r²SCAN+U (U = 2.5 eV on Fe and 2.7 eV on Mo), with Löwdin's projections of the states", "program": "our DFT code", "known_error": "In our tests on eleven compounds of Cr to Ni, VASP's U, which acts on other orbitals than our DFT code's, gave the d states 1 to 9 points more of the valence edge, in one made the lowest empty state another band's, and moved the d states' centre up by up to 0.4 eV and the anion's p down by up to 0.6 in the five where those were compared, while another choice of orbitals often changes a share by 10 to 60% of itself."}, "notes": ["Our DFT code projects the states on free atoms' orbitals, made orthogonal by Löwdin's method, and our own script averages over energy, so counts and shares are approximate.", "A shell's centre is the mean energy of the middle 80% of its filled states, over all its element's atoms, and its marks are the means around their 10% and 90% points. Its count includes its share of the bonds, so a formally empty shell has one too.", "What a shell has below the lowest energy that is counted, as in the 2s bands of N, O and F, is left out, so its count can be short.", "Energies are from the valence-band top, and states are counted down to −12 eV. A shell may have gaps between its marks, so its centre is a mean and needn't be a level. Weight in a distant band can pull a mark far out, and the centre too.", "The U lowers the filled states of the shell that it acts on and raises the empty ones, so these figures depend on its size.", "The shares of the highest filled and the lowest empty state are means over any states that are degenerate with them. Those within 0.3 eV can differ, since a flatter band nearby can outweigh that state.", "The rest of the states lies in shells that aren't named, such as most elements' outer s, or in no orbital, as between the atoms. Most metals' empty p shells aren't projected on, so their neighbours' counts and shares take in part of that weight.", "The remaining notes are on the crystal's structure and ground state.", "In our tests on oxides, the gap in r²SCAN with a U missed measured ones by 0.5 eV on average, and was about as often too wide as too narrow.", "r²SCAN+U can choose the wrong magnetic order, or give one to a crystal that really has none."], "caution": "The crystal's structure or ground state is in some doubt; see the notes after the results.", "structure": {"cell": {"a": 6.914, "b": 7.022, "c": 11.153, "alpha": 79.75, "beta": 84.14, "gamma": 80.85}, "sites": [["Na", "2i", 0.1566, 0.4241, 0.145], ["Fe", "2i", 0.1877, 0.8291, 0.4918], ["Fe", "2i", 0.2288, 0.22, 0.8845], ["Mo", "2i", 0.2427, 0.901, 0.1474], ["Mo", "2i", 0.275, 0.2949, 0.5454], ["Mo", "2i", 0.2939, 0.7123, 0.8161], ["O", "2i", 0.0654, 0.7509, 0.1283], ["O", "2i", 0.1172, 0.1357, 0.5095], ["O", "2i", 0.1659, 0.7622, 0.6844], ["O", "2i", 0.1855, 0.1462, 0.0681], ["O", "2i", 0.1972, 0.5046, 0.9113], ["O", "2i", 0.2097, 0.5336, 0.4709], ["O", "2i", 0.2301, 0.9151, 0.3009], ["O", "2i", 0.2572, 0.2924, 0.7063], ["O", "2i", 0.255, 0.9293, 0.8863], ["O", "2i", 0.4583, 0.3485, 0.2205], ["O", "2i", 0.4826, 0.7918, 0.5], ["O", "2i", 0.4833, 0.7947, 0.1043]], "relaxed_in": "r²SCAN+U (U = 2.5 eV on Fe and 2.7 eV on Mo)", "starting_structure": "a measured one from the Crystallography Open Database"}, "values": {"filled_shells": {"Fe 3d": {"electrons_per_atom": 5.8, "centre_eV": -5.47, "lower_mark_eV": -8.6, "upper_mark_eV": -1.2}, "Mo 4d": {"electrons_per_atom": 3.4, "centre_eV": -5.78, "lower_mark_eV": -6.9, "upper_mark_eV": -4.2}, "O 2p": {"electrons_per_atom": 4.8, "centre_eV": -4.25, "lower_mark_eV": -6.6, "upper_mark_eV": -2.6}}, "shares_within_0.3_eV_of_the_valence_band_top_percent": {"Fe 3d": 87, "O 2p": 8, "Mo 4d": 5, "the rest": 1}, "shares_within_0.3_eV_of_the_conduction_band_bottom_percent": {"Fe 3d": 83, "O 2p": 8, "Mo 4d": 8, "the rest": 1}, "shares_of_the_highest_filled_state_percent": {"Fe 3d": 86, "O 2p": 9, "Mo 4d": 5, "the rest": 1}, "shares_of_the_lowest_empty_state_percent": {"Fe 3d": 83, "Mo 4d": 9, "O 2p": 7, "the rest": 1}}, "ground_state": {"method": "r²SCAN+U", "program": "our DFT code", "energy_above_hull_meV_per_atom": 5, "magnetic_order": "antiferromagnetic"}, "notes_on_the_results": {"notes": ["The remaining notes are on the crystal's structure and ground state.", "The crystal's relaxation moved far from the starting structure.", "The electrons with a U may settle in several states, and this is the lowest that a search found in this cell."]}, "run_times": {"this_property": ["Our DFT code, r²SCAN+U single point with density of states (36 atoms, 75 k-points, 320-point k-mesh for the density of states, spin-polarised): 7.2 min on 16 vCPUs (AMD EPYC)."]}}